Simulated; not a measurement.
{"material": "TaN on SiGe(001)", "family": "metallic compounds on silicon and germanium", "design": {"semiconductor": "SiGe", "face": "(001)", "contact": "TaN"}, "name": "TaN on SiGe(001)", "semiconductor": "SiGe", "semiconductor_face": "(001)", "contact": "TaN", "contact_structure": "rock salt", "contact_space_group": "Fm-3m", "spin": "none, so any magnetic order is left out", "terminating_element": null, "segregated_element": null, "method": "Periodic cells of alternating semiconductor and contact, each with two interfaces and its own orientation of the contact, which takes the strain. The learned potential PET-MAD chose each cell's endings and arrangement. Our DFT code then relaxed all but the semiconductor's middle in r²SCAN (PAW, 480 eV). A barrier joins r²SCAN's Fermi level to the bulk's HSE06 band edges through the electrostatic potential in that middle, with spin–orbit coupling in the valence edge. It and the interface energy are means of the cell's two interfaces. The interface energy is against the bulk semiconductor and a bulk supercell of the strained contact that is free to distort, at the chemical potentials given, which are in the middle of any range that is left free, and against the pure element for any added atoms. That supercell has the area in which the cell was searched, and is at least 8 Å thick. The interface energy with no reservoir has each cell at the potentials that favour it least, of those that the two crystals allow. A relaxation has settled once its forces are under 0.12 eV/Å and the next step promises under 0.03 eV, or once they are under 0.35 eV/Å and two steps have gained under 0.03 eV.", "check_against_measurements": {"summary": "This method failed its comparison with measurements on such contacts. Against published barriers of 12 compound contacts on Si and Ge, half of them sputtered nitrides and most with one reading, it was 0.30 eV off (root mean square). The difference between two contacts was 0.36 eV off, which is worse than the 0.26 eV of predicting none, and had the right sign in only 7 of 18 pairs that differ by 0.2 eV or more. Three of the nitrides, including the worst miss, had an amorphous layer at the interface, which the calculation lacks, but it fails without them too. SiGe and interface energies are unchecked. So these values are this method's, and aren't known to be a real contact's.", "properties": {}}, "notes": ["with one cell, the barrier is that of the arrangement found, and another search could give a different one", "every interface is clean and at 0 K; the search lets the outer 3 to 4 Å of each crystal mix, which for a reactive metal can take up most or all of the contact, as that may be only 11 Å thick", "the search is short and can miss the lowest arrangement, and the barriers have no image lowering or band bending", "the k-mesh is shifted to leave out the zone's centre, so states at a band's very edge aren't sampled; a negative barrier means that the Fermi level lies in the band, and its size is rough", "VASP supplied the band edges' small steps from the k-mesh to the true extrema, and the spin–orbit shift", "SiGe is an ordered crystal, which stands for the alloy with equal parts"], "caution": "Some of these results are doubtful; see the notes after them.", "electron_barrier_eV": 0.98, "hole_barrier_eV": 0.06, "hse06_band_gap_eV": 1.03, "interface_energy_J_per_m2": 0.15, "interface_energy_with_no_reservoir_J_per_m2": 0.96, "values_are": "means over the cells", "cells_without_a_result": 0, "barrier_standard_error_eV": 0.14, "barrier_standard_error_is": "from the 0.14 eV by which such a contact's cells usually scatter", "chemical_potentials_against_the_elements_eV": {"Si": 0.01, "Ge": 0.01, "Ta": -0.96, "N": -0.96}, "cells": [{"contact_face": "(111)", "contact_strains_percent": [3.0, -0.9], "area_angstrom2": 76.9, "formula": "Ge45N54Si49Ta46", "electron_barrier_eV": 0.98, "hole_barrier_eV": 0.06, "interface_energy_J_per_m2": 0.15, "rough_electron_barriers_at_the_semiconductors_upper_and_lower_faces_from_the_field_in_its_middle_eV": [0.84, 1.12], "k_mesh": [6, 2, 1], "largest_force_eV_per_angstrom": 0.136, "relaxation_settled": true, "thickest_mixed_layer_angstrom": 0.0, "contact_atoms": 100, "contact_atoms_over_3.6_angstrom_from_the_semiconductors": 65, "structure_from_the_learned_potential": {"lattice_angstrom": [[3.921, 3.921, 0.0], [-11.762, 7.841, 0.0], [-0.264, -2.342, 40.414]], "species": ["N", "N", "N", "N", "N", "N", "N", "N", "N", "Ta", "Ta", "Ta", "Ta", "Ta", "Ta", "Ta", "Ta", "Ta", "N", "N", "N", "N", "N", "N", "N", "N", "N", "Ta", "Si", "Si", "Si", "Si", "Ge", "Ge", "Ge", "Ge", "Ge", "Si", "Si", "Si", "Si", "Si", "Ge", "Ge", "Ge", "Ge", "Ge", "Si", "Si", "Si", "Si", "Si", "Ge", "Ge", "Ge", "Ge", "Ge", "Si", "Si", "Si", "Si", "Si", "Ge", "Ge", "Ge", "Ge", "Ge", "Si", "Si", "Si", "Si", "Si", "Ge", "Ge", "Ge", "Ge", "Ge", "Si", "Si", "Si", "Si", "Si", "Ge", "Ge", "Ge", "Ge", "Ge", "Si", "Si", "Si", "Si", "Si", "Ge", "Ge", "Ge", "Ge", "Ge", "Si", "Si", "Si", "Si", "Si", "Ge", "Ge", "Ge", "Ge", "Ge", "Si", "Si", "Si", "Si", "Si", "Ge", "Ge", "Ge", "Ge", "Ge", "Si", "Si", "Si", "Si", "Si", "N", "N", "N", "N", "N", "N", "N", "N", "N", "Ta", "Ta", "Ta", "Ta", "Ta", "Ta", "Ta", "Ta", "Ta", "N", "N", "N", "N", "N", "N", "N", "N", "N", "Ta", "Ta", "Ta", "Ta", "Ta", "Ta", "Ta", "Ta", "Ta", "N", "N", "N", "N", "N", "N", "N", "N", "N", "Ta", "Ta", "Ta", "Ta", "Ta", "Ta", "Ta", "Ta", "Ta", "N", "N", "N", "N", "N", "N", "N", "N", "N", "Ta", "Ta", "Ta", "Ta", "Ta", "Ta", "Ta", "Ta", "Ta"], "cartesian_positions_angstrom": [[-1.081, 2.139, -15.772], [-2.389, 7.578, -15.893], [-0.157, 5.363, -15.869], [-3.449, 4.329, -15.78], [-7.699, 8.666, -15.776], [-5.576, 6.479, -15.738], [-10.607, 7.99, -15.868], [-8.416, 5.863, -15.804], [1.819, 3.144, -15.803], [-3.742, 6.228, -14.615], [-5.863, 8.388, -14.613], [-1.526, 3.967, -14.628], [1.46, 4.962, -14.486], [0.632, 1.856, -14.452], [-8.063, 10.482, -14.633], [-0.932, 6.815, -14.467], [-6.789, 5.148, -14.4], [-8.997, 7.466, -14.353], [-9.38, 9.255, -13.59], [-6.348, 10.126, -13.583], [-2.887, 2.693, -13.447], [-0.633, 0.469, -13.441], [-5.05, 4.794, -13.383], [-7.214, 7.141, -13.388], [0.254, 3.595, -13.354], [-2.123, 5.585, -13.294], [-4.212, 7.912, -13.294], [-3.428, 4.331, -12.394], [-7.02, 7.63, -11.692], [3.077, 4.01, -11.722], [0.614, 3.899, -11.629], [-4.596, 7.793, -11.581], [-7.847, 9.762, -10.624], [0.048, 6.102, -10.565], [-0.043, 1.947, -10.369], [-7.836, 5.83, -10.34], [-3.942, 5.824, -10.289], [-9.766, 9.705, -9.098], [-1.88, 5.929, -9.068], [-5.948, 9.872, -9.079], [-2.012, 2.027, -9.021], [-5.896, 5.813, -8.928], [1.963, 3.899, -7.71], [-5.91, 7.872, -7.664], [-1.933, 3.973, -7.636], [-9.815, 7.838, -7.609], [-1.942, 7.798, -7.563], [-0.031, 0.002, -6.256], [-3.946, 7.841, -6.248], [-7.843, 7.842, -6.242], [0.028, 3.918, -6.26], [-3.887, 3.928, -6.228], [0.0, 1.96, -4.852], [-7.841, 5.881, -4.852], [-7.841, 9.802, -4.852], [0.0, 5.881, -4.852], [-3.921, 5.881, -4.852], [-5.881, 9.802, -3.465], [-1.96, 5.881, -3.465], [-5.881, 5.881, -3.465], [1.96, 1.96, -3.465], [-1.96, 1.96, -3.465], [-9.802, 7.841, -2.079], [-5.881, 3.921, -2.079], [-5.881, 7.841, -2.079], [1.96, 3.921, -2.079], [-1.96, 3.921, -2.079], [-3.921, 7.841, -0.693], [0.0, 3.921, -0.693], [-3.921, 3.921, -0.693], [-7.841, 7.841, -0.693], [0.0, 0.0, -0.693], [-7.841, 5.881, 0.693], [0.0, 5.881, 0.693], [-3.921, 5.881, 0.693], [-7.841, 9.802, 0.693], [0.0, 1.96, 0.693], [-1.96, 5.881, 2.079], [1.96, 1.96, 2.079], [-1.96, 1.96, 2.079], [-5.881, 5.881, 2.079], [-5.881, 9.802, 2.079], [-5.881, 3.921, 3.465], [1.96, 3.921, 3.465], [-1.96, 3.921, 3.465], [-5.881, 7.841, 3.465], [-9.802, 7.841, 3.465], [0.0, 3.921, 4.852], [-7.841, 7.841, 4.852], [0.0, 0.0, 4.852], [-3.921, 3.921, 4.852], [-3.921, 7.841, 4.852], [0.017, 5.869, 6.236], [-7.843, 9.801, 6.254], [-0.002, 1.963, 6.247], [-3.935, 5.888, 6.234], [-7.841, 5.878, 6.246], [-1.961, 5.869, 7.587], [-5.875, 9.774, 7.645], [1.949, 1.992, 7.65], [-5.885, 5.901, 7.648], [-1.956, 1.93, 7.654], [-9.81, 7.842, 8.978], [-5.837, 3.896, 8.968], [-1.997, 3.924, 8.984], [-5.879, 7.838, 9.091], [1.96, 3.921, 9.108], [-3.814, 7.765, 10.397], [-0.102, 3.991, 10.422], [-3.924, 3.893, 10.424], [-7.925, 7.892, 10.438], [-11.679, 7.799, 10.468], [-7.818, 5.854, 11.685], [-0.019, 1.994, 11.735], [-3.892, 5.801, 11.838], [-0.065, 5.932, 11.885], [-7.85, 9.792, 11.975], [-5.906, 6.531, 12.967], [-1.939, 1.32, 13.018], [1.817, 2.787, 13.077], [-5.733, 8.97, 13.008], [-2.011, 5.819, 13.404], [-2.862, 6.915, 14.61], [-1.067, 4.864, 14.647], [-6.079, 6.129, 14.668], [-1.792, 1.715, 14.725], [-5.264, 9.188, 14.699], [1.358, 2.602, 14.775], [-7.425, 11.345, 14.916], [-3.88, 3.946, 14.808], [-8.282, 8.295, 14.894], [-9.58, 7.053, 15.679], [-3.346, 8.623, 15.63], [-2.196, 3.474, 15.851], [-8.628, 10.028, 15.926], [0.693, 4.389, 15.753], [-4.354, 5.655, 15.895], [-0.008, 1.344, 15.908], [-1.147, 6.68, 15.863], [-6.548, 7.851, 15.928], [-7.874, 6.476, 17.103], [2.48, 3.93, 17.116], [-5.766, 4.364, 17.132], [-10.025, 8.66, 17.178], [-2.515, 5.321, 17.111], [-6.797, 9.67, 17.076], [0.462, 6.036, 17.195], [-4.658, 7.541, 16.976], [-0.429, 3.159, 17.052], [-8.158, 8.376, 18.287], [-5.222, 9.077, 18.378], [1.19, 2.613, 18.351], [-7.484, 11.252, 18.361], [-0.885, 4.721, 18.434], [-1.598, 1.812, 18.292], [-3.167, 6.949, 18.386], [-3.902, 4.004, 18.216], [-5.981, 6.214, 18.229], [-6.618, 7.729, 19.672], [-3.338, 8.847, 19.538], [-8.858, 9.974, 19.697], [-9.473, 7.043, 19.46], [1.024, 4.468, 19.569], [-0.011, 1.191, 19.734], [-1.288, 6.635, 19.47], [-2.349, 3.418, 19.64], [-4.408, 5.544, 19.696], [-10.021, 8.52, 20.968], [-6.896, 9.624, 20.72], [-0.438, 3.12, 20.729], [2.503, 3.85, 21.033], [-2.518, 5.274, 20.816], [0.262, 6.022, 20.9], [-4.743, 7.459, 20.721], [-5.73, 4.233, 20.951], [-7.949, 6.452, 20.95], [-8.126, 8.327, 22.022], [-5.344, 8.994, 22.184], [1.119, 2.441, 22.122], [-7.476, 11.189, 22.179], [-0.958, 4.625, 22.237], [-1.785, 1.867, 21.986], [-3.249, 6.82, 22.175], [-3.835, 3.983, 22.077], [-6.038, 6.132, 21.985], [-0.215, 1.184, 23.408], [-8.834, 9.844, 23.384], [-2.291, 3.347, 23.499], [0.947, 4.318, 23.34], [-4.538, 5.55, 23.482], [-1.329, 6.546, 23.258], [-6.625, 7.672, 23.439], [-3.447, 8.7, 23.305], [-9.536, 6.981, 23.317]]}, "structure_relaxed_in_r2scan": {"lattice_angstrom": [[3.921, 3.921, 0.0], [-11.762, 7.841, 0.0], [-0.315, -2.373, 40.308]], "species": ["N", "N", "N", "N", "N", "N", "N", "N", "N", "Ta", "Ta", "Ta", "Ta", "Ta", "Ta", "Ta", "Ta", "Ta", "N", "N", "N", "N", "N", "N", "N", "N", "N", "Ta", "Si", "Si", "Si", "Si", "Ge", "Ge", "Ge", "Ge", "Ge", "Si", "Si", "Si", "Si", "Si", "Ge", "Ge", "Ge", "Ge", "Ge", "Si", "Si", "Si", "Si", "Si", "Ge", "Ge", "Ge", "Ge", "Ge", "Si", "Si", "Si", "Si", "Si", "Ge", "Ge", "Ge", "Ge", "Ge", "Si", "Si", "Si", "Si", "Si", "Ge", "Ge", "Ge", "Ge", "Ge", "Si", "Si", "Si", "Si", "Si", "Ge", "Ge", "Ge", "Ge", "Ge", "Si", "Si", "Si", "Si", "Si", "Ge", "Ge", "Ge", "Ge", "Ge", "Si", "Si", "Si", "Si", "Si", "Ge", "Ge", "Ge", "Ge", "Ge", "Si", "Si", "Si", "Si", "Si", "Ge", "Ge", "Ge", "Ge", "Ge", "Si", "Si", "Si", "Si", "Si", "N", "N", "N", "N", "N", "N", "N", "N", "N", "Ta", "Ta", "Ta", "Ta", "Ta", "Ta", "Ta", "Ta", "Ta", "N", "N", "N", "N", "N", "N", "N", "N", "N", "Ta", "Ta", "Ta", "Ta", "Ta", "Ta", "Ta", "Ta", "Ta", "N", "N", "N", "N", "N", "N", "N", "N", "N", "Ta", "Ta", "Ta", "Ta", "Ta", "Ta", "Ta", "Ta", "Ta", "N", "N", "N", "N", "N", "N", "N", "N", "N", "Ta", "Ta", "Ta", "Ta", "Ta", "Ta", "Ta", "Ta", "Ta"], "cartesian_positions_angstrom": [[-1.006, 2.032, -15.721], [-2.383, 7.574, -15.815], [-0.159, 5.315, -15.791], [-3.477, 4.318, -15.724], [-7.823, 8.598, -15.71], [-5.589, 6.454, -15.669], [-10.577, 7.917, -15.764], [-8.396, 5.801, -15.728], [1.771, 3.076, -15.687], [-3.715, 6.201, -14.558], [-5.952, 8.393, -14.616], [-1.567, 3.886, -14.616], [1.466, 4.993, -14.434], [0.646, 1.836, -14.341], [-8.038, 10.441, -14.62], [-0.949, 6.799, -14.376], [-6.731, 5.093, -14.307], [-9.009, 7.427, -14.222], [-9.413, 9.183, -13.465], [-6.334, 10.068, -13.466], [-2.888, 2.658, -13.362], [-0.658, 0.436, -13.411], [-5.034, 4.776, -13.285], [-7.198, 7.078, -13.347], [0.235, 3.581, -13.333], [-2.093, 5.572, -13.24], [-4.21, 7.891, -13.301], [-3.405, 4.322, -12.325], [-7.007, 7.633, -11.64], [3.064, 3.986, -11.67], [0.601, 3.893, -11.58], [-4.598, 7.82, -11.555], [-7.856, 9.748, -10.61], [0.039, 6.083, -10.546], [-0.052, 1.933, -10.342], [-7.83, 5.834, -10.315], [-3.922, 5.868, -10.279], [-9.772, 9.694, -9.067], [-1.881, 5.94, -9.037], [-5.947, 9.862, -9.054], [-2.021, 2.027, -8.995], [-5.877, 5.803, -8.92], [1.957, 3.899, -7.698], [-5.908, 7.857, -7.661], [-1.945, 3.973, -7.621], [-9.815, 7.827, -7.584], [-1.932, 7.806, -7.541], [-0.031, -0.0, -6.246], [-3.942, 7.839, -6.241], [-7.839, 7.838, -6.233], [0.019, 3.915, -6.253], [-3.887, 3.93, -6.21], [0.0, 1.96, -4.852], [-7.841, 5.881, -4.852], [-7.841, 9.802, -4.852], [0.0, 5.881, -4.852], [-3.921, 5.881, -4.852], [-5.881, 9.802, -3.465], [-1.96, 5.881, -3.465], [-5.881, 5.881, -3.465], [1.96, 1.96, -3.465], [-1.96, 1.96, -3.465], [-9.802, 7.841, -2.079], [-5.881, 3.921, -2.079], [-5.881, 7.841, -2.079], [1.96, 3.921, -2.079], [-1.96, 3.921, -2.079], [-3.921, 7.841, -0.693], [0.0, 3.921, -0.693], [-3.921, 3.921, -0.693], [-7.841, 7.841, -0.693], [0.0, 0.0, -0.693], [-7.841, 5.881, 0.693], [0.0, 5.881, 0.693], [-3.921, 5.881, 0.693], [-7.841, 9.802, 0.693], [0.0, 1.96, 0.693], [-1.96, 5.881, 2.079], [1.96, 1.96, 2.079], [-1.96, 1.96, 2.079], [-5.881, 5.881, 2.079], [-5.881, 9.802, 2.079], [-5.881, 3.921, 3.465], [1.96, 3.921, 3.465], [-1.96, 3.921, 3.465], [-5.881, 7.841, 3.465], [-9.802, 7.841, 3.465], [0.0, 3.921, 4.852], [-7.841, 7.841, 4.852], [0.0, 0.0, 4.852], [-3.921, 3.921, 4.852], [-3.921, 7.841, 4.852], [0.015, 5.869, 6.232], [-7.847, 9.802, 6.252], [-0.006, 1.966, 6.242], [-3.939, 5.89, 6.227], [-7.839, 5.877, 6.239], [-1.965, 5.87, 7.571], [-5.871, 9.775, 7.632], [1.943, 1.992, 7.64], [-5.885, 5.896, 7.639], [-1.956, 1.94, 7.646], [-9.808, 7.842, 8.955], [-5.842, 3.89, 8.945], [-1.998, 3.936, 8.966], [-5.884, 7.837, 9.08], [1.959, 3.927, 9.098], [-3.813, 7.769, 10.36], [-0.109, 3.993, 10.393], [-3.93, 3.895, 10.388], [-7.93, 7.893, 10.416], [-11.677, 7.796, 10.436], [-7.833, 5.851, 11.66], [0.009, 1.995, 11.697], [-3.901, 5.803, 11.815], [-0.066, 5.941, 11.878], [-7.84, 9.8, 11.973], [-5.918, 6.538, 12.916], [-1.914, 1.326, 12.964], [1.834, 2.794, 13.039], [-5.739, 8.955, 12.963], [-2.03, 5.84, 13.381], [-2.859, 6.946, 14.563], [-1.048, 4.894, 14.611], [-6.07, 6.154, 14.638], [-1.754, 1.704, 14.701], [-5.246, 9.145, 14.67], [1.355, 2.611, 14.749], [-7.424, 11.341, 14.843], [-3.856, 3.97, 14.752], [-8.266, 8.284, 14.811], [-9.593, 7.049, 15.545], [-3.311, 8.64, 15.565], [-2.221, 3.455, 15.889], [-8.663, 9.984, 15.956], [0.681, 4.445, 15.57], [-4.392, 5.64, 15.894], [0.031, 1.332, 15.9], [-1.134, 6.735, 15.844], [-6.575, 7.875, 15.938], [-7.894, 6.454, 17.042], [2.558, 3.925, 17.101], [-5.795, 4.346, 17.099], [-10.053, 8.548, 17.124], [-2.529, 5.329, 17.078], [-6.763, 9.703, 17.009], [0.445, 5.921, 17.089], [-4.594, 7.564, 16.951], [-0.353, 3.233, 16.944], [-8.207, 8.355, 18.205], [-5.231, 9.086, 18.379], [1.242, 2.588, 18.256], [-7.441, 11.172, 18.392], [-0.898, 4.662, 18.432], [-1.599, 1.821, 18.23], [-3.165, 6.917, 18.448], [-3.89, 3.928, 18.125], [-6.014, 6.198, 18.165], [-6.694, 7.66, 19.627], [-3.358, 8.817, 19.484], [-8.902, 9.909, 19.672], [-9.428, 6.995, 19.495], [1.004, 4.401, 19.509], [-0.053, 1.194, 19.633], [-1.266, 6.578, 19.447], [-2.39, 3.399, 19.6], [-4.45, 5.491, 19.597], [-10.149, 8.465, 20.911], [-6.958, 9.564, 20.647], [-0.498, 3.092, 20.669], [2.517, 3.857, 21.015], [-2.576, 5.236, 20.781], [0.25, 5.957, 20.875], [-4.806, 7.424, 20.625], [-5.761, 4.182, 20.91], [-7.9, 6.353, 20.97], [-8.207, 8.221, 21.949], [-5.406, 8.948, 22.105], [1.15, 2.432, 22.095], [-7.576, 11.02, 22.163], [-0.989, 4.598, 22.189], [-1.834, 1.86, 21.989], [-3.298, 6.784, 22.133], [-3.87, 3.924, 22.015], [-6.001, 6.097, 21.945], [-0.252, 1.091, 23.292], [-8.86, 9.622, 23.386], [-2.368, 3.313, 23.489], [0.913, 4.259, 23.337], [-4.585, 5.468, 23.41], [-1.376, 6.514, 23.172], [-6.671, 7.581, 23.427], [-3.539, 8.632, 23.276], [-9.675, 6.903, 23.239]]}}], "notes_on_the_results": {"notes": ["at this strain the contact's ideal crystal is unstable, and distorts in the cell as it does in the bulk; the interface energy is rough, since a thin film needn't distort just as that bulk does, and each 0.03 eV an atom between them is worth about 0.3 J/m², or 31% of a typical 1 J/m²", "at hole barriers under 0.13 eV the Fermi level is inside r²SCAN's own valence band, whose holes may hold the barrier up", "the search could add or remove atoms at the chemical potentials given, as if from a reservoir, and the interface energy includes what that gained; had the two crystals been their only source, with pure elements left over, the same cells would give 0.96 J/m², or less if those elements reacted in turn"]}, "run_times": ["structure search with the learned potential PET-MAD, 6 runs (108 to 235 atoms): 493 to 1,153 s each on 16 vCPUs (AMD EPYC, Intel Xeon).", "r²SCAN relaxation in our DFT code (194 atoms): 1,077 s on 16 vCPUs (AMD EPYC).", "r²SCAN single point in our DFT code (194 atoms): 1,386 s on 16 vCPUs (AMD EPYC).", "relaxation of the strained bulk contact with the learned potential PET-MAD (2 atoms): 14 s on 4 vCPUs (AMD EPYC).", "relaxations of a shaken bulk supercell with the learned potential PET-MAD (72 atoms): 62 s on 16 vCPUs (AMD EPYC).", "r²SCAN relaxation of a bulk supercell of the contact in our DFT code (72 atoms): 353 s on 16 vCPUs (Intel Xeon).", "r²SCAN single point of a bulk supercell of the contact in our DFT code, 2 runs (72 atoms): 188 to 243 s each on 16 vCPUs (Intel Xeon).", "r²SCAN single points of the bulk references in our DFT code (2 atoms): 4 s on 16 vCPUs (AMD EPYC)."]}